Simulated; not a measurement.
{"formula": "PuHCl5", "space_group": "C2/c", "property": "relaxed structure and formation energy", "method": {"name": "r²SCAN+rVV10", "program": "dft", "known_error": "On molecular and organic crystals with hydrogen in our tests, none with a Hubbard U, it put 14 formation energies 0.1 eV per atom below their measured enthalpies, and made volumes 5% too small, on average."}, "notes": ["A learned potential took the relaxation's first steps, and DFT finished it. No distortion of lower symmetry was looked for, except any that an order of spins or orbitals brings, so the crystal may be unstable against one.", "The values with spin–orbit coupling rest on a further run, with no atom moved and the spins started along c. All the others leave it out. With Pa to Cm we haven't tested the coupling's effect on the formation energy against measurement, and it can differ much between functionals and between programs.", "The hull is built from a list of measured and predicted phases of these elements, in the same method. Most of those were relaxed by a learned potential and then loosely by DFT, which in a few left the potential's cell as it was.", "In our tests the cohesive energies of Th to Cm missed by up to 1 eV per atom.", "The density takes Pu's mass number as 244.", "A label such as Cl1 counts that element's sites, in the structure's order.", "The formation energy is relative to distorted δ-Pu (not its usual form, antiferromagnetic in r²SCAN+rVV10, unlike the real metal), H₂ molecules and Cl₂ molecules.", "Our list of phases has no other structure of this formula, so none was compared.", "A partly filled 5f shell has several states in r²SCAN, and a calculation can end in one that is up to 0.1 eV per atom above the lowest, with another gap and another ranking of the magnetic orders.", "The moments on plutonium are the spins alone, without the orbital moment, which opposes the spin and is usually as large or larger. The real moments on plutonium, and their order, may be quite different, or they may vanish.", "Plutonium has no stable isotope, so this crystal is radioactive.", "r²SCAN+rVV10 can choose the wrong magnetic order, or give one to a crystal that really has none."], "caution": "Some of these results are doubtful; see the notes after them.", "structure": {"cell": {"a": 12.524, "b": 6.59, "c": 9.803, "beta": 117.77}, "sites": [["Pu", "4a", 0, 0, 0], ["H", "4e", 0, 0.3355, 0.25], ["Cl", "4e", 0, 0.8326, 0.25], ["Cl", "8f", 0.0873, 0.3311, 0.4266], ["Cl", "8f", 0.2069, 0.1359, 0.1594]], "relaxed_in": "r²SCAN+rVV10", "before_relaxation": {"source": "a calculated one from the Alexandria database", "space_group": "C2/c", "cell": {"a": 13.188, "b": 7.631, "c": 9.769, "beta": 115.17}, "sites": [["Pu", "4a", 0, 0, 0], ["H", "4e", 0, 0.3034, 0.25], ["Cl", "4e", 0, 0.8497, 0.25], ["Cl", "8f", 0.0695, 0.3031, 0.4254], ["Cl", "8f", 0.1977, 0.0912, 0.1474]]}}, "values": {"formation_energy_eV_per_atom": -1.636, "energy_above_hull_meV_per_atom": 81, "cohesive_energy_eV_per_atom": 3.44, "band_gap_eV": 1.13, "gap_is_direct": false, "least_direct_gap_eV": 1.26, "density_g_per_cm3": 3.92, "volume_Å3_per_atom": 25.57, "magnetic_order": "ferromagnetic", "kind_of_order_is_decided_in_this_method": false, "net_moment_μB_per_formula_unit": 4.0, "formation_energy_with_spin_orbit_eV_per_atom": -1.653, "band_gap_with_spin_orbit_eV": 1.06, "dimensions_of_bonding": 1, "is_polar": false, "nearest_neighbours_Å": {"H–Cl": 1.56, "Pu–Cl": 2.49}, "neighbours": {"Pu": "6 Cl (2 at 2.49, 2 at 2.68 and 2 at 2.69 Å) [PuCl₆ octahedron, angles 85 to 95°]", "H": "2 Cl at 1.56 Å (178° apart)", "Cl1": "2 Pu at 2.69 Å (132° apart)", "Cl2": "1 H at 1.56 Å and 1 Pu at 2.68 Å", "Cl3": "1 Pu at 2.49 Å"}, "lowest_mixture_of_other_formulas": [{"formula": "PuCl4", "space_group": "C2/c", "share_of_atoms": 0.714, "formation_energy_eV_per_atom": -2.151, "structure_is_by_analogy": true}, {"formula": "HCl", "space_group": "Cmc2_1", "share_of_atoms": 0.286, "formation_energy_eV_per_atom": -0.632, "structure_is_from": "the Materials Project"}], "energy_above_that_mixture_meV_per_atom": 81}, "notes_on_the_results": {"notes": ["Through its 6 Cl, Pu shares corners with 2 Pu (Pu–Cl–Pu 132°).", "The strongest bonds, judged by their lengths, form chains, and the shortest contact between those is H–Cl at 3.28 Å. Between atoms other than H it is Cl–Cl at 3.59 Å.", "The magnetic order is undecided, since the lowest states are too close to rank with confidence.", "The gap depends on the order: in r²SCAN+rVV10 and on the same k-points, another state, with opposed spins and no net moment, has a gap that is 0.10 eV wider.", "The band gap is indirect, from Γ to the zone-boundary point k = (1, 0, 0). Both edges of the gap belong to the majority spin. The least direct gap within one spin lies at Γ. r²SCAN puts the filled 5f levels of plutonium too high and the empty ones too low, so the real gap may be much wider than r²SCAN's, as it was by 1.5 to 2 eV in our tests of three dioxides. Here k is in the reciprocal axes of the conventional cell."]}, "run_times": {"relaxation_and_ground_state": ["The learned potential PET-OMat, first guess at the structure, which DFT may not use (14 atoms): 13 s on 4 vCPUs (AMD EPYC).", "r²SCAN+rVV10 single point, 8 runs (14 atoms, spin-polarised): from 56 s (18 k-points, light settings) to 2.8 min (24 k-points) on 4 vCPUs (Intel Xeon), summing to 12 min.", "r²SCAN+rVV10 single point, 13 runs (spin-polarised, light settings): from 21 s (28 atoms, 24 k-points) to 2.7 min (56 atoms, 8 k-points) on 16 vCPUs, summing to 12 min.", "r²SCAN+rVV10 relaxation, 5 runs (spin-polarised): from 61 s (14 atoms, 144 k-points, 2 steps) to 6.3 min (14 atoms, 24 k-points, 17 steps) on 16 vCPUs, summing to 15 min.", "r²SCAN+rVV10 single point with band energies, 3 runs (14 atoms, spin-polarised): from 45 s (18 k-points, bands at 14 k-points) to 2.0 min (144 k-points, bands at 10 k-points) on 16 vCPUs (Intel Xeon), summing to 4.3 min.", "r²SCAN+rVV10+SOC single point with band energies (14 atoms, 18 k-points, bands at 14 k-points): 2.3 min on 16 vCPUs (Intel Xeon).", "Together these used 9.9 vCPU-hours."]}}